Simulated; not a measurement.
{"formula": "InGaTe3", "space_group": "P2_1/c", "property": "refractive index and optical absorption", "method": {"name": "r²SCAN+rVV10 by independent particles, moved to HSE06's gap, without excitons, local fields, phonons or spin–orbit coupling", "program": "dft", "known_error": "In our tests on 54 crystals with direct gaps over 1.2 eV, it missed the refractive index measured below the gap by 3% on average, while Abbe numbers were about a quarter too high, and absorption near the edge was often only half the measured."}, "notes": ["If p, d or f levels of Te form a band edge, spin–orbit coupling mixes them, which can brighten a weak or forbidden transition, though not one that parity forbids, and can shrink the spread between polarisations.", "The onsets share the error of HSE06's gap. In our tests on 150 semiconductors to which it gave 1 to 4 eV, HSE06 missed the measured gap by 0.3 eV on average, and was up to about 1 eV too narrow in ionic ones.", "The remaining notes are on the crystal's structure and ground state.", "Without spin–orbit coupling, a narrow gap in r²SCAN+rVV10 of a compound of Sb, Te, Hg or Tl can be too wide as well as too narrow.", "With spin–orbit coupling a gap in r²SCAN+rVV10 is usually too narrow, so it needn't be nearer the real one than the gap without."], "caution": "Some of these results are doubtful; see the notes after them.", "values": {"refractive_index_at_long_wavelengths": 3.11, "electronic_permittivity": 9.65, "refractive_index_at_589_nm": 3.76, "refractive_index_at_589_nm_by_polarisation": {"at 13° from a": 3.7, "along b": 3.65, "at 20° from c": 3.95}, "birefringence_at_long_wavelengths": 0.184, "birefringence_at_589_nm": 0.302, "abbe_number": null, "onset_of_direct_absorption_at_1_per_μm_eV": 1.67, "onset_above_band_gap_eV": 0.48, "onset_of_direct_absorption_at_10_per_μm_eV": 1.98, "direct_absorption_at_589_nm_per_μm": 12, "efficiency_of_an_ideal_solar_cell_0.5_μm_thick_by_direct_absorption_percent": 21.7}, "structure": {"cell": {"a": 7.442, "b": 8.092, "c": 13.359, "beta": 123.35}, "sites": [["In", "4e", 0.076, 0.246, 0.499], ["Ga", "4e", 0.2839, 0.536, 0.8562], ["Te", "4e", 0.0988, 0.0455, 0.6795], ["Te", "4e", 0.2782, 0.551, 0.6602], ["Te", "4e", 0.4425, 0.2477, 0.4792]], "relaxed_in": "r²SCAN+rVV10", "starting_structure": "a calculated one from the Alexandria database"}, "ground_state": {"method": "r²SCAN+rVV10", "program": "dft", "energy_above_hull_meV_per_atom": 37, "magnetic_order": "none"}, "notes_on_the_results": {"notes": ["Every transition is moved up by 0.37 eV, which makes the least direct gap 1.20 eV, as in HSE06. That is also its band gap, to within 0.02 eV.", "The transition across r²SCAN+rVV10's least direct gap, at Γ, is forbidden or nearly so: its Kane energy 2|p|²/m is under 0.01 eV. The first transition at that point whose mean Kane energy is 1 eV or more lies 0.65 eV higher.", "Direct absorption that is under 1 per μm, but can still matter in a thick piece, begins at the least direct gap of 1.20 eV.", "Some polarisation reaches 1 per μm at 1.56 eV, and at 1.73 eV all of them do, a spread of 0.16 eV. The first polarisation lies at 21° from a and the last at 47° from a, 68° apart.", "Up to 8 eV, the mean ε₂, smoothed by 0.1 eV, has a peak of 12 at 5.1 eV.", "Light of 589 nm lies above the direct gap, so the index there is the real part of a complex one, which we haven't tested and which can change fast with the wavelength. The mean index doesn't rise from 656 nm to 486, where it is 3.88 and 3.80, so it has no Abbe number.", "Sunlight (AM1.5G) offers 40.3 mA/cm² above the band gap of 1.19 eV, of which a film 500 nm thick on a mirror, with no reflection at its front, absorbs 26.5. With only the radiative loss of a perfect absorber with that gap, a film's efficiency would be 21.7%.", "Spin–orbit coupling, which is left out, narrows the least direct gap by 0.22 eV, and may move the onsets by as much.", "The remaining notes are on the crystal's structure and ground state.", "The ground state's band edges weren't searched for again with spin–orbit coupling, so its gap with that may be too wide."]}, "run_times": {"this_property": ["HSE06 single point with band energies (20 atoms, 24 k-points, bands at 6 k-points): 29 s on 32 vCPUs (AMD EPYC).", "r²SCAN+rVV10 single point with independent-particle optics (20 atoms, 60 k-points, 263 bands, k·p interpolation between the k-points): 90 s on 16 vCPUs (Intel Xeon).", "r²SCAN+rVV10 single point with independent-particle optics (20 atoms, 60 k-points, 1 k-point for the optics, 33 empty bands): 51 s on 16 vCPUs (Intel Xeon).", "Together these used 53 vCPU-minutes."]}}